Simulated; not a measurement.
{"fragment": "CH2CH", "formula": "C2H3", "face": "C49-TiSi₂(021)", "about": "Part of a network of reactions for the thermal atomic layer deposition of TiSi2 on itself. The slab was cut from the crystal at rev-vdW-DF2's lattice (a = 3.537, b = 13.585, c = 3.572 Å), and is 8.6 Å thick, with its lowest 56% of atoms held and Si outermost. In rev-vdW-DF2 it had the lowest surface energy, by only 0.1%, of 34 endings of 9 low-index faces that aren't polar, each in its smallest cell, at chemical potentials midway between those of the film's equilibria with its two neighbouring solids. In rev-vdW-DF2's tests of this slab with Cl, CO and an adatom, a finer k-mesh than the energies' moved an energy of adsorption by up to 0.010 eV (0.7%), a wider cell (where the site was the same) by 0.01 eV (0.8%), and more held layers by 0.04 eV (3.3%), where the percentages are of those energies' mean size. By rev-vdW-DF2's static energies this ending would take up more Si even at the film's Si-poor limit, so a lone fragment here binds to a face that would probably be partly covered. The solid TiSi2 of a cycle's reactions is the usual form, against which this one's static energy is -0.015 eV an atom in rev-vdW-DF2. The film is taken to be this form of the crystal, though it may grow in another, or be amorphous.", "method": "Plane-wave PAW DFT. rev-vdW-DF2 made the structures and vibrations, from starts that learned potentials proposed, and r²SCAN+rVV10, optB88-vdW and RPBE are single points on those structures. optB88-vdW is close kin to rev-vdW-DF2, so their agreement shows little, and RPBE has no dispersion, so it binds large fragments too weakly. A star marks what is adsorbed. Each fragment is alone in its cell on a clean face, where a film that grows is crowded and rough. Energies are electronic, with no zero-point energy unless they say so. The slab is Ti30Si60, with its lowest 50 atoms held, in a cell of 1.36 nm² by 25 Å, with a dipole correction. Its k-mesh is 2×2 shifted for structures and 3×3 for energies, which are extrapolated from a Gaussian smearing of 0.2 eV. Each energy had a search for lower electronic states. rev-vdW-DF2's also tested for a magnet, and the other methods have spin only where it found one. Free molecules and solids were relaxed in rev-vdW-DF2 too, in cells and meshes of their own, and each method has one cutoff for them and the slab. Atoms count as bonded within 1.22 times the sum of their covalent radii plus 0.1 Å, and hollows of different stacking aren't told apart. Wavenumbers are with the slab held still, so by the reduced mass the stretch of a bond to one of its atoms is too low, by up to about half where that atom is much the lighter.", "search": "The learned potential PET-MAD relaxed 40 starts, which were made by docking it at random sites. It then tried 16 changes to the lowest. Another learned potential relaxed 96 more starts. DFT relaxed 5 of the proposed structures.", "known_errors": ["Against 9 binding energies of H, O and small molecules on Ru, Rh and Ir, derived from measurements, the mean absolute error was 0.33 eV (29% of the mean size) in rev-vdW-DF2, 0.49 (43%) in r²SCAN+rVV10, 0.33 (29%) in optB88-vdW and 0.29 (25%) in RPBE. In rev-vdW-DF2, all of them were too strong. RPBE's error is mostly that of NH₃ and two alkanes, which it binds too weakly or not at all. In rev-vdW-DF2, 7 differences between them of over 0.2 eV (0.61 on average) were 25% off, and 100% had the right sign. So rev-vdW-DF2 missed our pass mark (0.2 eV and 25%, with differences under 50% off and 85% right in sign). Trends between faces are barely tested. No measured case had a halogen, a precursor or a large ligand, or was on Mo or a compound.", "A random 75 early fragments were searched again, about three times as hard and from another seed. In rev-vdW-DF2 that found a state over 0.1 eV lower (3% of a mean formation energy) in 6 of them, by at most 0.8 eV. The larger ones among them had had about 50 to 65 starts on PET-MAD, where later ones have 112."], "formation_energy_eV": {"reaction": "2 CH4(g) → CH2CH* + 2.5 H2(g)", "rev-vdW-DF2": 1.52, "r²SCAN+rVV10": 1.7, "optB88-vdW": 1.51, "RPBE": 2.26, "range": "0.75 eV, 43% of their mean size (0.19 eV without RPBE)", "signs": "agree"}, "in_rev-vdW-DF2": {"bonded": "C to 1 Si and 1 Ti; C to 1 Ti", "bonds_to_the_slab_Å": {"C1–Si(s)": [1.86], "C1–Ti(s)": [2.42], "C3–Ti(s)": [2.65]}, "own_bonds_Å": {"C1–H2": 1.1, "C1–C3": 1.37, "C3–H4": 1.09, "C3–H5": 1.09}, "bader_charge_e": -0.87, "bader_charges_e": {"C1": -0.87, "H2": 0.05, "C3": -0.13, "H4": 0.04, "H5": 0.04}, "work_function_eV": {"clean": 4.95, "with_it": 4.69}, "d_band_centre_of_the_bonded_atoms_when_clean_eV": 1.01, "largest_move_of_a_slab_atom_Å": 0.23, "wavenumbers_cm-1": "123 177 285 338 518 590 901 913 978 1226 1328 1480 3002 3017 3109", "poses_and_their_eV_above_it_on_the_structures_mesh": [["C to 1 Si and 1 Ti; C to 1 Ti", 0.0], ["C to 1 Si and 2 Ti; H to 1 Ti; C to 1 Si and 1 Ti", 0.14], ["C to 1 Si and 1 Ti; C to 1 Si", 0.44], ["C to 2 Si and 1 Ti; C to 1 Si", 0.53]], "structure_Å": "C1 0.00 0.00 0.95; H2 0.89 -0.56 1.27; C3 -0.20 1.23 1.53; H4 0.48 1.61 2.30; H5 -1.14 1.77 1.42; Ti(s) 0.78 1.29 -0.94; Si(s) -1.01 -0.81 -0.38"}, "run_times": ["a search for a fragment's poses with the learned potential PET-MAD (95 atoms): 152 s on 16 vCPUs (Intel Xeon).", "relaxations with a learned potential, and not DFT (95 atoms): 13 s on one shared H100.", "rev-vdW-DF2 relaxation of a slab, 6 runs (90 to 95 atoms): 52 to 144 s each on 16 vCPUs (AMD EPYC, Intel Xeon).", "rev-vdW-DF2 single point on a slab, with a search for lower electronic states, 3 runs (90 to 95 atoms): 31 to 612 s each on 16 vCPUs (AMD EPYC, Intel Xeon).", "r²SCAN+rVV10 single point on a slab, with a search for lower electronic states, 2 runs (90 to 95 atoms): 119 to 143 s each on 16 vCPUs (AMD EPYC).", "optB88-vdW single point on a slab, with a search for lower electronic states, 2 runs (90 to 95 atoms): 33 to 193 s each on 16 vCPUs (AMD EPYC, Intel Xeon).", "RPBE single point on a slab, with a search for lower electronic states, 2 runs (90 to 95 atoms): 44 to 74 s each on 16 vCPUs (AMD EPYC).", "rev-vdW-DF2 force constants of an adsorbate by finite differences in the DFT code (95 atoms): 562 s on 16 vCPUs (Intel Xeon)."]}